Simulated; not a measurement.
{"formula": "URu6P4", "space_group": "P-6m2", "property": "electric field gradients and quadrupole couplings", "method": {"name": "r²SCAN", "program": "dft", "known_error": "In our tests on 74 crystals, none a known magnet or with a U, 83 quadrupole couplings lay typically 10% from the measured ones, but small ones can be far off, and in four salts with nearly degenerate d orbitals Fe's Mössbauer splittings were mostly 1.6 to 3 times too large."}, "notes": ["The gradients are for atoms at rest. Vzz is the tensor's principal value of largest size. A coupling is the size of eQVzz/h, for the isotope's tabulated quadrupole moment Q (Stone, IAEA, INDC(NDS)-0833, 2021). A site's number counts its element's sites in the structure's order.", "Spin–orbit coupling is left out, which can move the gradients at and beside U. In our tests it moved some heavy elements' by next to nothing, and Bi's in Bi₂Se₃ by over half.", "The gradients are those of the magnetic state, whose order, uneven filling of the orbitals or slight distortion can give a site a gradient or an asymmetry that the structure's symmetry forbids. Where it makes a site's atoms differ, the largest is given. An NQR line leaves out the hyperfine field of that order, which would split it.", "The remaining notes are on the crystal's structure and ground state.", "A partly filled 5f shell has several states in r²SCAN, and a calculation can end in one that is up to 0.1 eV per atom above the lowest, with another gap and another ranking of the magnetic orders. In our tests, r²SCAN's volumes for metals with moments on uranium ran from 4% too small to 7% too large.", "DFT can miss strong correlation in the 5f bands of uranium, so the real states at the Fermi level may be quite different.", "r²SCAN can give a metal moments that are too large, or that the real one lacks, and can choose the wrong order."], "caution": "Some of these results are doubtful; see the notes after them.", "values": {"sites": {"U": {"Vzz_1e21_V_per_m2": null}, "Ru1": {"Vzz_1e21_V_per_m2": 5.62, "asymmetry": 0.86, "Vzz_axis": "at right angles to c", "isotope": "101Ru", "quadrupole_coupling_size_MHz": 62.5, "highest_NQR_line_MHz": 16.9}, "Ru2": {"Vzz_1e21_V_per_m2": -4.15, "asymmetry": 0.07, "Vzz_axis": "at right angles to c", "isotope": "101Ru", "quadrupole_coupling_size_MHz": 46.1, "highest_NQR_line_MHz": 13.8}, "P1": {"Vzz_1e21_V_per_m2": 1.25, "asymmetry": 0.0}, "P2": {"Vzz_1e21_V_per_m2": 2.18, "asymmetry": 0.63}}}, "structure": {"cell": {"a": 6.885, "c": 3.742}, "sites": [["U", "1a", 0, 0, 0], ["Ru", "3j", 0.533, 0.467, 0], ["Ru", "3k", 0.1974, 0.8026, 0.5], ["P", "1c", "1/3", "2/3", 0], ["P", "3k", 0.8065, 0.1935, 0.5]], "relaxed_in": "r²SCAN", "starting_structure": "a calculated one from the Alexandria database"}, "ground_state": {"method": "r²SCAN", "program": "dft", "energy_above_hull_meV_per_atom": 0, "magnetic_order": "ferromagnetic"}, "notes_on_the_results": {"notes": ["In 10²¹ V/m², Vzz comes out as −5.8 (asymmetry 0.00) at U. That isn't given as a value, since the f shell may be partly filled, and this calculation can't be relied on for which of its orbitals are filled.", "By Löwdin's projections, Ru1's d orbitals hold 7.40 electrons, and dxy + dx²−y² − (dxz + dyz)/2 − dz² is +0.08, with z along the axis of Vzz; Ru2's d orbitals hold 7.41 electrons, and dxy + dx²−y² − (dxz + dyz)/2 − dz² is 0.00, with z along the axis of Vzz. These counts move charge from anions to cations, so they compare only between sites with like neighbours, and to about 0.03 electron. A positive imbalance makes Vzz more positive, but uneven p orbitals, which aren't counted, often outweigh it.", "At P1 and P2, a coarser mesh of k-points may change the gradient by up to a quarter, or by 0.04 × 10²¹ V/m² where it is small.", "Where the asymmetry is near 1, Vzz's sign and axis say little.", "The remaining notes are on the crystal's structure and ground state.", "The ground state's moments on uranium are the spins alone, without the orbital moments that spin–orbit coupling brings. The real moments on uranium, and their order, may be quite different, and in many such metals they vanish."]}, "run_times": {"this_property": ["r²SCAN single point with electric field gradients (11 atoms, 1,700 k-points, spin-polarised): 34 s on 16 vCPUs (AMD EPYC).", "r²SCAN single point with electric field gradients (11 atoms, 637 k-points, spin-polarised): 49 s on 4 vCPUs (AMD EPYC).", "r²SCAN single point (11 atoms, 1,024 k-points, spin-polarised): 54 s on 16 vCPUs (Intel Xeon).", "Together these used 27 vCPU-minutes."]}}